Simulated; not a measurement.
{"formula": "Sc4Sn2CN", "space_group": "P-3m1", "property": "optical response and colour of a metal", "method": {"name": "r²SCAN", "program": "dft", "known_error": "In our tests on 21 metals, its reflectance near 633 nm missed the measured one by 4 percentage points in the median, but by 19 to 28 in copper, TiN and AuAl₂, and in an earlier test by 38 in VN."}, "notes": ["The spectrum is that of independent particles, without local fields or spin–orbit coupling. The free electrons' damping isn't calculated, but taken as 0.1 eV. The transitions between bands are smeared by 0.1 eV, and their lifetimes, which would smooth peaks and dips, are left out.", "A reflectance is a flat surface's at normal incidence, and the colour is that of its mirror reflection in daylight. They and ε are means over polarisations. The film is free-standing and has that mean ε, and the sunlight is AM1.5G. The sphere is far smaller than the wavelength, and a value for a range is a mean over photon energy.", "The lowest plasmon is taken as the first energy at which ε₁ rises through zero with an ε₂ under 2, or under 5 if that zero is sharp. The strongest peak of energy loss can lie far higher."], "structure": {"cell": {"a": 3.337, "c": 14.579}, "sites": [["Sc", "2d", "1/3", "2/3", 0.0831], ["Sc", "2d", "1/3", "2/3", 0.4191], ["Sn", "2d", "1/3", "2/3", 0.7461], ["C", "1a", 0, 0, 0], ["N", "1b", 0, 0, 0.5]], "relaxed_in": "r²SCAN", "starting_structure": "a calculated one from the Open Quantum Materials Database"}, "values": {"unscreened_plasma_energy_of_free_electrons_eV": 4.26, "least_unscreened_plasma_energy_over_polarisations_eV": 1.27, "polarisation_of_plasmon_and_onset": "across c", "lowest_plasmon_eV": 6.66, "interband_onset_eV": null, "reflectance_percent": {"450 nm": 46, "550 nm": 51, "633 nm": 56, "650 nm": 55}, "permittivity_at_633_nm": {"ε1": -1.4, "ε2": 18}, "interband_ε2": {"0.5 eV": 33, "0.75 eV": 28, "1 eV": 21, "1.25 eV": 19, "1.5 eV": 18, "2 eV": 17, "3 eV": 10, "5 eV": 8.6}, "plasmonic_quality_−ε1/ε2_at_633_nm": 0.08, "colour_CIELAB": {"L*": 78, "a*": 1, "b*": 6, "C*": 6}, "sunlight_absorbed_by_an_opaque_piece_percent": 46, "daylight_through_a_10_nm_film_percent": 32, "width_of_hyperbolic_range_eV": 0.0, "absorption_of_a_small_sphere_in_water_um2_per_um3": {"400 to 700 nm": 18, "700 to 1350 nm": 5.0}, "mean_interband_ε2_from_800_to_2500_nm": 23}, "ground_state": {"method": "r²SCAN", "program": "dft", "energy_above_hull_meV_per_atom": 19, "magnetic_order": "none"}, "notes_on_the_results": {"notes": ["The free electrons' plasma energy is 4.26 eV (5.1 across c and 1.3 along c). The plasmon is given for light polarised across c, where the crystal conducts best. That polarisation's ε₁ first rises through zero at 3.36 eV, but with an ε₂ of 8.5 that is too damped to count as a plasmon. The lowest zero that is sharp, or has little loss, is the plasmon at 6.66 eV. By axis, the lowest plasmons are: 6.66 eV (a zero at 3.36 eV is too damped) across c and none under 8 eV (a zero at 0.15 eV is too damped) along c.", "Up to 8 eV, the mean ε₂ of the transitions between bands has local peaks of 33 at 0.6 eV and 6.6 at 6.9 eV. For light polarised across c, the ε₂ of the transitions between bands is already over 1 at 0.3 eV, the lowest energy that is looked at, so no onset is given. A clear window, in which it stays under 1 just above the plasmon, is looked for only where the plasmon lies under 5 eV.", "At 633 nm, by axis, ε is −8.4 + 21i across c and 13 + 13i along c. Depending on the polarisation, it reflects 63% across c and 41% along c, a contrast of 22 points.", "The absorption of a small sphere of it in water has no strong, clear peak between 0.5 and 5 eV, but rises to 67 μm² per μm³ by 5 eV. The sphere's plasmon needs ε₁ near −3.5 and a small ε₂.", "From 0.61 eV to 3.36 eV, ε₁ is negative for one polarisation and positive for another, and that is the widest of several such stretches. But to count as hyperbolic it has to be larger in size than ε₂ in both, and no such range is 0.05 eV wide. Within that stretch it comes nearest at 0.77 eV, where ε is −24 + 42i across c and 6.5 + 11i along c."]}, "run_times": {"this_property": ["r²SCAN single point with independent-particle optics (8 atoms, 441 k-points, 104 bands, k·p interpolation between the k-points): 66 s on 4 vCPUs (AMD EPYC)."]}}